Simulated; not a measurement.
{"formula": "C14H12Cl3N5Os", "space_group": "C2/c", "property": "Mössbauer parameters", "of": {"nucleus": "189Os"}, "method": {"name": "r²SCAN+rVV10", "program": "dft", "known_error": "These runs use's own PAW data, which differ from the ground state's."}, "notes": ["The parameters are for atoms at rest. Velocities are for the γ ray of 36.2 keV. The coupling is eQVzz, for the ground level's tabulated quadrupole moment Q of +860 mb (Stone, IAEA, INDC(NDS)-0833, 2021).", "The isomer shift is against a source of ¹⁸⁹Ir, from the density at the nucleus by a straight line that is fitted to the measured shifts of 5 sites. So few sites, none of them in an alloy, make the known error itself unsure, and three of them are complex ions, which we calculated in salts of our own choice. We haven't compared this nucleus's calculated couplings with measured ones.", "Spin–orbit coupling is left out, which can move the gradients at and beside Os. In our tests it moved some heavy elements' by next to nothing, and Bi's in Bi₂Se₃ by over half."], "caution": "The crystal's structure or ground state is in some doubt; see the notes after the results.", "values": {"sites": {"Os": {"isomer_shift_mm_per_s": -0.78, "quadrupole_coupling_mm_per_s": 26.81, "Vzz_1e21_V_per_m2": 37.6, "asymmetry": 0.72, "Vzz_axis": "along b (towards a neighbouring N)"}}}, "structure": {"cell": {"a": 14.286, "b": 12.387, "c": 9.171, "beta": 102.95}, "sites": [["Os", "4e", 0, 0.1995, 0.25], ["C", "8f", 0.0909, 0.389, 0.9515], ["C", "8f", 0.1263, 0.3321, 0.8467], ["C", "8f", 0.1521, 0.4502, 0.0644], ["C", "8f", 0.2123, 0.2065, 0.2298], ["C", "8f", 0.2144, 0.1011, 0.0317], ["C", "8f", 0.2256, 0.3375, 0.8539], ["C", "8f", 0.2503, 0.0438, 0.9244], ["N", "4e", 0, 0.3314, 0.25], ["N", "8f", 0.1227, 0.1753, 0.1699], ["N", "8f", 0.1238, 0.1119, 0.0501], ["H", "8f", 0.0149, 0.3857, 0.9502], ["H", "8f", 0.0619, 0.0833, 0.9839], ["H", "8f", 0.0804, 0.2832, 0.7618], ["H", "8f", 0.1211, 0.4922, 0.1461], ["H", "8f", 0.2028, -0.001, 0.8371], ["H", "8f", 0.2274, 0.2566, 0.3284], ["Cl", "4e", 0, 0.9898, 0.25], ["Cl", "8f", 0.0936, 0.1763, 0.4948]], "relaxed_in": "r²SCAN+rVV10", "starting_structure": "a measured one from the Crystallography Open Database"}, "ground_state": {"method": "r²SCAN+rVV10", "program": "dft", "energy_above_hull_meV_per_atom": 299, "magnetic_order": "none"}, "notes_on_the_results": {"notes": ["By Löwdin's projections in the DFT code, Os's d orbitals hold 6.16 electrons, and dxy + dx²−y² − (dxz + dyz)/2 − dz² is +0.64, with z along the axis of Vzz. These counts move charge from anions to cations, so they compare only between sites with like neighbours, and to about 0.03 electron. A positive imbalance makes Vzz more positive, but uneven p orbitals, which aren't counted, often outweigh it.", "The remaining notes are on the crystal's structure and ground state.", "Its volume ends 6% smaller and its cell's b ends 6% shorter than in the measured structure from which it began. The calculation leaves out thermal and zero-point expansion.", "In our tests on crystals of molecules, so narrow a gap in r²SCAN+rVV10 was typically 25 to 40% narrower than HSE06's."]}, "run_times": {"this_property": ["r²SCAN+rVV10 single point with electric field gradients (70 atoms, 50 k-points): 90 s on 4 vCPUs (Intel Xeon).", "r²SCAN+rVV10 single point (70 atoms, 50 k-points): 43 s on 16 vCPUs (AMD EPYC).", "Together these used 17 vCPU-minutes."]}}